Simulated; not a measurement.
{"formula": "Ti5NbAl4", "space_group": "P4/mmm", "property": "Bader charges", "method": {"name": "r²SCAN, with Bader's analysis of the density", "program": "our DFT code", "known_error": "In our tests on over 100 crystals, our DFT code's and VASP's mean charges of an element differed by 0.01 e in the median, and by about 0.3 e at most, in perchlorates, where our DFT code's match a calculation with all the electrons."}, "notes": ["Sites are numbered by element in the order of the structure's list, and are given only where an element's atoms differ by 0.05 e or more.", "A Bader charge is not an oxidation state: in a salt it's usually smaller, and in an alloy it also counts how the atoms share the space.", "Our own script averages the atoms' charges, and gives any maximum of the density on a bond between two like atoms of a non-metal or metalloid to those atoms.", "Electrons between the atoms, as in an electride, count as an atom's unless the density has a maximum there.", "The remaining notes are on the crystal's structure and ground state.", "r²SCAN can give a metal moments that are too large, or that the real one lacks, and can choose the wrong order."], "values": {"mean_charges_e": {"Ti": 0.79, "Nb": -0.76, "Al": -0.8}, "charges_of_unlike_sites_e": {"Ti1": 0.76, "Ti2": 0.75, "Ti3": 0.84}, "mean_basin_volumes_Å3": {"Ti": 13.0, "Nb": 21.8, "Al": 19.6}}, "structure": {"cell": {"a": 3.333, "c": 14.852}, "sites": [["Ti", "1a", 0, 0, 0], ["Ti", "2g", 0, 0, 0.1952], ["Ti", "2g", 0, 0, 0.398], ["Nb", "1d", 0.5, 0.5, 0.5], ["Al", "2h", 0.5, 0.5, 0.0976], ["Al", "2h", 0.5, 0.5, 0.2967]], "relaxed_in": "r²SCAN", "starting_structure": "a calculated one from the Alexandria database"}, "ground_state": {"method": "r²SCAN", "program": "our DFT code", "energy_above_hull_meV_per_atom": 92, "magnetic_order": "ferrimagnetic"}, "run_times": {"this_property": ["Our DFT code, r²SCAN single point with Bader charges (10 atoms, 512 k-points, spin-polarised): 95 s on 4 vCPUs (Intel Xeon)."]}}